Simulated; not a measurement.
{"formula": "Cs2KLaCl6", "space_group": "P2_1/c", "property": "relaxed structure and formation energy", "method": {"name": "r²SCAN+rVV10", "program": "dft"}, "notes": ["A learned potential took the relaxation's first steps, and DFT finished it. No distortion of lower symmetry was looked for, except any that an order of spins or orbitals brings, so the crystal may be unstable against one.", "The hull is built from a list of measured and predicted phases of these elements, in the same method. Most of those were relaxed by a learned potential and then loosely by DFT, which in a few left the potential's cell as it was.", "A label such as Cl1 counts that element's sites, in the structure's order.", "The formation energy is relative to bcc Cs, bcc K, double hcp La and Cl₂ molecules.", "The gap of a halide in r²SCAN+rVV10 is typically 25 to 35% too narrow, by our tests."], "values": {"formation_energy_eV_per_atom": -2.548, "energy_above_hull_meV_per_atom": 26, "cohesive_energy_eV_per_atom": 4.01, "band_gap_eV": 5.46, "gap_is_direct": true, "least_direct_gap_eV": 5.46, "density_g_per_cm3": 3.05, "volume_Å3_per_atom": 35.75, "magnetic_order": "none", "dimensions_of_bonding": 3, "is_polar": false, "nearest_neighbours_Å": {"La–Cl": 2.77, "K–Cl": 3.01, "Cs–Cl": 3.46}, "neighbours": {"Cs": "8 Cl at 3.46 to 3.86 Å [1 more Cl at 4.38 Å]", "K": "6 Cl (2 at 3.01, 2 at 3.04 and 2 at 3.05 Å) [KCl₆ octahedron]", "La": "6 Cl (2 at 2.77 and 4 at 2.78 Å) [LaCl₆ octahedron]", "Cl1": "1 La at 2.78 Å, 1 K at 3.05 Å and 3 Cs (1 at 3.46, 1 at 3.77 and 1 at 3.83 Å)", "Cl2": "1 La at 2.78 Å, 1 K at 3.04 Å and 3 Cs (1 at 3.49, 1 at 3.78 and 1 at 3.86 Å)", "Cl3": "1 La at 2.77 Å, 1 K at 3.01 Å and 2 Cs at 3.48 and 3.50 Å"}, "lowest_mixture_of_other_formulas": [{"formula": "Cs2LaCl5", "space_group": "Pnma", "share_of_atoms": 0.8, "formation_energy_eV_per_atom": -2.646, "structure_is_from": "the Materials Project"}, {"formula": "KCl", "space_group": "Fm-3m", "share_of_atoms": 0.2, "formation_energy_eV_per_atom": -2.288, "structure_is_from": "the Materials Project"}], "energy_above_that_mixture_meV_per_atom": 26}, "structure": {"cell": {"a": 7.744, "b": 8.177, "c": 13.631, "beta": 124.06}, "sites": [["Cs", "4e", 0.2304, 0.0631, 0.7505], ["K", "2a", 0, 0, 0], ["La", "2d", 0.5, 0, 0.5], ["Cl", "4e", 0.1664, 0.1867, 0.4609], ["Cl", "4e", 0.2745, 0.7135, 0.4588], ["Cl", "4e", 0.339, 0.0189, 0.2602]], "relaxed_in": "r²SCAN+rVV10", "before_relaxation": {"source": "a calculated one from the Alexandria database", "space_group": "P2_1/c", "cell": {"a": 8.039, "b": 8.321, "c": 13.975, "beta": 124.75}, "sites": [["Cs", "4e", 0.2316, 0.0555, 0.7483], ["K", "2a", 0, 0, 0], ["La", "2d", 0.5, 0, 0.5], ["Cl", "4e", 0.1798, 0.1922, 0.4584], ["Cl", "4e", 0.2624, 0.7251, 0.4517], ["Cl", "4e", 0.3509, 0.0281, 0.2647]]}}, "notes_on_the_results": {"notes": ["Another structure of this formula, one from the Materials Project in space group Fm-3m, lies 26 meV per atom above the crystal.", "No moments survive from a start with parallel spins.", "The band gap is direct, at a point near k = (0, 0.42, 0). The conduction bands are as low at the zone-boundary point k = (0.5, 0, 0), to within 0.01 eV. Here k is in the reciprocal axes of the conventional cell."], "on_the_method": {"known_error": "On compounds with a large volume per atom in our tests, it missed measured formation enthalpies by 0.06 eV per atom and volumes by 1.7% on average. Its competing phases and elements may have used any of our builds. Put on one zero, their energies agreed within 0.13 meV per atom in nine of ten, but about one magnetic run in fifty ended in another state."}}, "run_times": {"relaxation_and_ground_state": ["The learned potential PET-MAD, first guess at the structure, which DFT may not use (20 atoms): 19 s on 4 vCPUs (AMD EPYC).", "r²SCAN+rVV10 single point (20 atoms, 18 k-points, spin-polarised): 12 s on 16 vCPUs (Intel Xeon).", "r²SCAN+rVV10 relaxation, 2 runs (20 atoms): 15 s (60 k-points, 2 steps) and 17 s (18 k-points, 7 steps) on 16 vCPUs (AMD EPYC).", "r²SCAN+rVV10 single point with band energies, 3 runs (20 atoms, 18 k-points): from 11 s (bands at 10 k-points) to 20 s (bands at 57 k-points) on 16 vCPUs (AMD EPYC), summing to 44 s.", "Together these used 25 vCPU-minutes."]}}